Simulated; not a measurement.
{"formula": "AgSnSe2", "space_group": "R-3m", "property": "electric field gradients and quadrupole couplings", "method": {"name": "r²SCAN", "program": "dft", "known_error": "In our tests on 74 crystals, 83 quadrupole couplings of various elements lay typically 10% from the measured ones, and within 25% four times in five, though small ones can be far off."}, "notes": ["The gradients are for atoms at rest. Vzz is the tensor's principal value of largest size.", "Spin–orbit coupling is left out, which can move the gradients at and beside Sn. In our tests it moved some heavy elements' by next to nothing, and Bi's in Bi₂Se₃ by over half."], "caution": "Some of these results are doubtful; see the notes after them.", "values": {"sites": {"Ag": {"Vzz_1e21_V_per_m2": 0.43, "asymmetry": 0.0, "Vzz_axis": "along c"}, "Sn": {"Vzz_1e21_V_per_m2": 0.52, "asymmetry": 0.0}, "Se": {"Vzz_1e21_V_per_m2": 0.27, "asymmetry": 0.0}}}, "structure": {"cell": {"a": 4.029, "c": 19.675}, "sites": [["Ag", "3a", 0, 0, 0], ["Sn", "3b", 0, 0, 0.5], ["Se", "6c", 0, 0, 0.2519]], "relaxed_in": "r²SCAN", "starting_structure": "a calculated one from the Materials Project"}, "ground_state": {"method": "r²SCAN", "program": "dft", "energy_above_hull_meV_per_atom": 0, "magnetic_order": "none"}, "notes_on_the_results": {"notes": ["At Ag, a coarser mesh of k-points changes the gradient by 6%.", "By Löwdin's projections, Ag's d orbitals hold 9.86 electrons, and dxy + dx²−y² − (dxz + dyz)/2 − dz² is 0.00, with z along the axis of Vzz. These counts move charge from anions to cations, so they compare only between sites with like neighbours, and to about 0.03 electron. A positive imbalance makes Vzz more positive, but uneven p orbitals, which aren't counted, often outweigh it.", "At Sn and Se, a coarser mesh of k-points may change the gradient by up to a quarter, or by 0.04 × 10²¹ V/m² where it is small."]}, "run_times": {"this_property": ["r²SCAN single point with electric field gradients (4 atoms, 10,976 k-points): 20 s on 16 vCPUs (AMD EPYC).", "r²SCAN single point with electric field gradients (4 atoms, 4,000 k-points): 27 s on 4 vCPUs (AMD EPYC).", "r²SCAN single point (4 atoms, 2,704 k-points): 43 s on 4 vCPUs (AMD EPYC).", "Together these used 10 vCPU-minutes."]}}